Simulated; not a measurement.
{"formula": "ScTa2Pt9", "space_group": "P4/mmm", "property": "orbital make-up of the electronic states", "method": {"name": "r²SCAN, with Löwdin's projections of the states", "program": "our DFT code", "known_error": "In our tests on 61 crystals, our DFT code and VASP agreed within 0.05 eV on a centre and 1 point on a share nine times in ten, but another choice of orbitals often changes a share by 10 to 60% of itself, and typically moves a centre by 0.1 eV, or by 0.3 for an early metal's d and 0.7 for a metal's p."}, "notes": ["Our DFT code projects the states on free atoms' orbitals, made orthogonal by Löwdin's method, and our own script averages over energy, so counts and shares are approximate.", "A shell's centre is the mean energy of the middle 80% of its filled states, over all its element's atoms, and its marks are the means around their 10% and 90% points. Its count includes its share of the bonds, so a formally empty shell has one too.", "Energies are from the Fermi level, and states are counted down to −12 eV, or −17 for Sc 3d and Ta 5d. A shell may have gaps between its marks, so its centre is a mean and needn't be a level. Weight in a distant band can pull a mark far out, and the centre too.", "Densities of states are of both spins, and are converged to about 5%, except beside narrow peaks and in dips. Those at the Fermi level are averaged over about 0.1 eV, so beside a steep edge they take in its tail.", "The rest of the states lies in shells that aren't named, such as most elements' outer s, or in no orbital, as between the atoms. Most metals' empty p shells aren't projected on, so their neighbours' counts and shares take in part of that weight.", "The d shell of Sc is wide enough to take in part of the neighbours' states, so its weight in the filled states and at the Fermi level can be too high.", "These states are calculated without spin–orbit coupling, which would split Pt 5d and Ta 5d."], "values": {"filled_shells": {"Sc 3d": {"electrons_per_atom": 1.8, "centre_eV": -4.09, "lower_mark_eV": -6.9, "upper_mark_eV": -1.8}, "Ta 5d": {"electrons_per_atom": 3.8, "centre_eV": -4.7, "lower_mark_eV": -7.5, "upper_mark_eV": -1.3}, "Pt 5d": {"electrons_per_atom": 8.9, "centre_eV": -4.56, "lower_mark_eV": -7.0, "upper_mark_eV": -2.0}}, "states_at_the_fermi_level_per_eV_per_atom": 0.59, "mean_states_per_eV_per_atom_in_ranges_from_the_fermi_level": {"−1.5 to 0 eV": 0.34, "−0.3 to 0 eV": 0.28, "0 to 0.3 eV": 0.97, "0 to 1.5 eV": 1.16}, "shares_at_the_fermi_level_percent": {"Ta 5d": 47, "Pt 5d": 33, "Sc 3d": 3, "the rest": 17}, "states_at_the_fermi_level_per_eV_per_atom_of_its_element": {"Sc 3d": 0.21, "Ta 5d": 1.67, "Pt 5d": 0.26}}, "structure": {"cell": {"a": 3.967, "c": 11.969}, "sites": [["Sc", "1a", 0, 0, 0], ["Ta", "2g", 0, 0, 0.3294], ["Pt", "1c", 0.5, 0.5, 0], ["Pt", "2e", 0, 0.5, 0.5], ["Pt", "2h", 0.5, 0.5, 0.337], ["Pt", "4i", 0, 0.5, 0.1715]], "relaxed_in": "r²SCAN", "starting_structure": "a calculated one from the Alexandria database"}, "ground_state": {"method": "r²SCAN", "program": "our DFT code", "energy_above_hull_meV_per_atom": 68, "magnetic_order": "none"}, "notes_on_the_results": {"notes": ["Within 1.5 eV of the Fermi level the density of states, per eV and atom and averaged over about 0.1 eV, is highest (1.41) at +1.15 eV. It stays above half of that from +0.03 to +1.48 eV. Within 1.5 eV of the Fermi level it is lowest (0.048) at −0.45 eV."]}, "run_times": {"this_property": ["Our DFT code, r²SCAN single point with density of states (12 atoms, 243 k-points, 1,734-point k-mesh for the density of states): 21 s on 16 vCPUs (AMD EPYC)."]}}